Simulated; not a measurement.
{"step": "CH3CCH* → CH3CC* + H*", "face": "Ni₂Al₃(10-11)", "about": "Part of a network of reactions for the thermal atomic layer deposition of Ni2Al3 on itself. The slab was cut from the crystal at rev-vdW-DF2's lattice (a = 4.023, c = 4.895 Å), and is 8.5 Å thick, with its lowest 56% of atoms held and Al outermost. In rev-vdW-DF2 it had the lowest surface energy of 27 endings of 9 low-index faces that aren't polar, each in its smallest cell, at chemical potentials midway between those of the film's equilibria with its two neighbouring solids. In rev-vdW-DF2's tests of this slab with Cl, CO and an adatom, a finer k-mesh than the energies' moved an energy of adsorption by up to 0.01 eV (0.9%), a wider cell (where the site was the same) by 0.01 eV (0.9%), and more held layers by 0.04 eV (2.9%), where the percentages are of those energies' mean size.", "method": "Plane-wave PAW DFT in our DFT code. rev-vdW-DF2 made the structures and vibrations, from starts that learned potentials proposed, and r²SCAN+rVV10, optB88-vdW and RPBE are single points on those structures. optB88-vdW is close kin to rev-vdW-DF2, so their agreement shows little, and RPBE has no dispersion, so it binds large fragments too weakly. A star marks what is adsorbed. Each fragment is alone in its cell on a clean face, where a film that grows is crowded and rough. Energies are electronic, with no zero-point energy unless they say so. The slab is Al60Ni30, with its lowest 50 atoms held, in a cell of 1.21 nm² by 25 Å, with a dipole correction. Its k-mesh is 2×2 shifted for structures and 3×3 for energies, which are extrapolated from a Gaussian smearing of 0.2 eV. Each energy had a search for lower electronic states. rev-vdW-DF2's also tested for a magnet, and the other methods have spin only where it found one. Wavenumbers are with the slab held still, so by the reduced mass the stretch of a bond to one of its atoms is too low, by up to about half where that atom is much the lighter. Reactants and products are each at their lowest found, and apart, from runs that aren't among those timed here. Free molecules and solids were relaxed in rev-vdW-DF2 too, in cells and meshes of their own, and each method has one cutoff for them and the slab. Atoms count as bonded within 1.22 times the sum of their covalent radii plus 0.1 Å, and hollows of different stacking aren't told apart.", "search": "The learned potential PET-MAD began 18 scans and 40 guesses with the bonds half made, and refined the lowest, which it also tried at 24 other places. Another learned potential climbed from 32 copies of the lowest tops. DFT tried 3 of the lowest paths, and a lower one may exist. Moves between sites and conformers are taken to be faster than the step. One calculator jumped between all these structures, which is the likely cause of any warning on its trajectory's energy.", "known_errors": ["Against 15 barriers of small molecules on Ru, Rh, Ir and NiAl, derived from measurements (three are those of functionals that match molecular beams, one of them RPBE), the mean absolute error was 0.41 eV (46% of the mean size) in rev-vdW-DF2, 0.50 (55%) in r²SCAN+rVV10, 0.35 (39%) in optB88-vdW and 0.16 (18%) in RPBE. On average rev-vdW-DF2 put the 7 from the gas 0.56 eV (77%) too low, the 5 splittings on the surface 0.29 eV (31%) too low and the 3 recombinations 0.28 eV (22%) too high. In rev-vdW-DF2, 29 differences between them of over 0.2 eV (0.87 on average) were 58% off, and 86% had the right sign. So rev-vdW-DF2 missed our pass mark (0.2 eV and 25%, with differences under 50% off and 85% right in sign). RPBE met it. Trends between faces are barely tested. No measured case had a halogen, a precursor or a large ligand, or was on Mo or a silicide.", "A random 162 steps were searched again on PET-MAD alone, about three times as hard and from another seed. In rev-vdW-DF2 its top was over 0.1 eV lower (about 14% of a typical barrier) in 24, and that much higher in 11. Only 10 of the lower ones were converged saddles that lead to the products, and those were at most 0.5 eV lower.", "As a test of the program alone, VASP made r²SCAN+rVV10 single points on the same structures for 1099 steps of smaller fragments without spin. Its barriers differed from our DFT code's by a mean 0.004 eV (0.6% of their mean size), and by at most 0.03."], "outcome": "The top is a saddle that was converged on DFT's forces, with a negative curvature along its mode. DFT relaxations from its two sides gave the structures before and after it. Those could stop at 0.05 eV/Å, so either may be a shelf and no true minimum.", "top_above_the_reactants_eV": {"rev-vdW-DF2": 1.45, "r²SCAN+rVV10": 1.45, "optB88-vdW": 1.46, "RPBE": 1.47, "range": "0.02 eV, 1% of their mean size (0.01 eV without RPBE)"}, "top_above_the_free_molecule_eV": {"rev-vdW-DF2": -1.21, "r²SCAN+rVV10": -1.35, "optB88-vdW": -1.26, "RPBE": -0.41, "range": "0.94 eV, 89% of their mean size (0.14 eV without RPBE)", "signs": "agree"}, "reaction_energy_eV": {"rev-vdW-DF2": 0.48, "r²SCAN+rVV10": 0.41, "optB88-vdW": 0.46, "RPBE": 0.4, "range": "0.08 eV, 18% of their mean size (0.07 eV without RPBE)", "signs": "agree"}, "rates": {"about": "By transition-state theory, at kT/h over the highest in free energy of the top and the two sides, with no tunnelling, diffusion or count of equivalent paths. Where two fragments meet, a constant is per site, and is to be multiplied by both coverages. The adsorbate's atoms vibrate harmonically on a rigid slab, with imaginary modes and those under 50 cm⁻¹ raised to that, which understates the entropy of what is loosely bound.", "°C": [200, 300, 400], "forward": {"rev-vdW-DF2_zero_point_change_to_the_top_eV": -0.14, "rev-vdW-DF2_prefactor_over_the_top_at_300_°C_per_s": "1.7e+13", "log10_rate_constant_per_s": {"rev-vdW-DF2": [-0.8, 1.7, 3.5], "r²SCAN+rVV10": [-0.8, 1.7, 3.5], "optB88-vdW": [-0.9, 1.7, 3.4], "RPBE": [-0.9, 1.6, 3.4], "range": [0.1, 0.1, 0.1], "range_without_RPBE": [0.1, 0.0, 0.1]}}, "backward": {"rev-vdW-DF2_zero_point_change_to_the_top_eV": -0.03, "rev-vdW-DF2_prefactor_over_the_top_at_300_°C_per_s": "5.0e+12", "log10_rate_constant_per_s": {"rev-vdW-DF2": [2.6, 4.4, 5.6], "r²SCAN+rVV10": [1.8, 3.8, 5.1], "optB88-vdW": [2.3, 4.1, 5.4], "RPBE": [1.6, 3.6, 4.9], "range": [1.0, 0.8, 0.7], "range_without_RPBE": [0.8, 0.6, 0.5]}}, "from_the_gas": {"about": "Of an ideal gas that is trapped at every collision, and then either leaves or takes this step, on 15 sites a nm².", "collisions_per_site_and_s_at_10_Pa": [13000.0, 12000.0, 11000.0], "log10_chance_per_collision": {"rev-vdW-DF2": [0.0, 0.0, 0.0], "r²SCAN+rVV10": [0.0, 0.0, 0.0], "optB88-vdW": [0.0, 0.0, 0.0], "RPBE": [-0.1, -0.3, -0.6], "range": [0.1, 0.3, 0.6], "range_without_RPBE": [0.0, 0.0, 0.0]}}}, "in_rev-vdW-DF2": {"apart": {"CH3CCH*": "C to 2 Al (×2)", "CH3CC*": "C to 3 Al; C to 2 Al", "H*": "H to 1 Al"}, "along_the_path": {"before": {"eV_against_the_top_on_the_structures_mesh": -1.39, "parting_C1–H2_Å": 1.11, "bonded": "C to 2 Al (×2)"}, "top": {"eV_against_the_top_on_the_structures_mesh": 0.0, "parting_C1–H2_Å": 1.8, "bonded": "C to 3 Al; H to 1 Al; C to 2 Al"}, "after": {"eV_against_the_top_on_the_structures_mesh": -0.38, "parting_C1–H2_Å": 2.8, "bonded": "C to 3 Al; H to 1 Al; C to 2 Al"}}, "at_the_top": {"bonds_to_the_slab_Å": {"C1–Al(s)": [1.96, 2.1, 2.34], "H2–Al(s)": [1.68], "C3–Al(s)": [2.04, 2.09]}, "own_bonds_Å": {"C1–C3": 1.4, "C3–C4": 1.51, "C4–H5": 1.1, "C4–H6": 1.1, "C4–H7": 1.1}, "bader_charge_e": -2.76, "bader_charges_e": {"C1": -1.29, "H2": -0.49, "C3": -1.0, "C4": 0.03, "H5": -0.0, "H6": 0.01, "H7": -0.01}, "work_function_eV": {"clean": 3.87, "with_it": 3.99}, "largest_move_of_a_slab_atom_Å": 0.23, "wavenumbers_cm-1": "737i 113 141 197 269 298 366 460 533 680 922 974 1036 1307 1344 1415 1423 1496 2890 2945 2978", "structure_Å": "C1 0.00 0.00 1.10; H2 0.95 1.39 1.74; C3 0.53 -1.21 1.55; C4 0.39 -1.76 2.95; H5 -0.63 -1.62 3.33; H6 1.07 -1.21 3.62; H7 0.66 -2.83 3.01; Al(s) -1.48 0.76 0.07; Al(s) 1.22 1.37 0.08; Al(s) -0.66 -1.95 0.00; Al(s) 2.02 -1.41 0.16"}}, "notes": ["No barrier was sought between the gas and its adsorbed state."], "run_times": ["a search for a fragment's poses with the learned potential PET-MAD (97 atoms): 620 s on 16 vCPUs (Intel Xeon).", "a search for a step's saddles with the learned potential PET-MAD (97 atoms): 721 s on 16 vCPUs (AMD EPYC).", "rev-vdW-DF2 search for a saddle and its ends in our DFT code, with the learned potential PET-MAD choosing the steps, 2 runs (97 atoms): 722 to 754 s each on 16 vCPUs (AMD EPYC, Intel Xeon).", "rev-vdW-DF2 relaxation of a slab in our DFT code (90 atoms): 31 s on 16 vCPUs (AMD EPYC).", "rev-vdW-DF2 single point on a slab in our DFT code, with a search for lower electronic states, 3 runs (90 to 97 atoms): 43 to 650 s each on 16 vCPUs (Intel Xeon).", "r²SCAN+rVV10 single point on a slab in our DFT code, with a search for lower electronic states, 2 runs (90 to 97 atoms): 135 to 383 s each on 16 vCPUs (AMD EPYC, Intel Xeon).", "optB88-vdW single point on a slab in our DFT code, with a search for lower electronic states, 2 runs (90 to 97 atoms): 32 to 92 s each on 16 vCPUs (AMD EPYC, Intel Xeon).", "RPBE single point on a slab in our DFT code, with a search for lower electronic states, 2 runs (90 to 97 atoms): 31 to 42 s each on 16 vCPUs (AMD EPYC).", "searches for saddles and their ends with a learned potential, and not DFT (97 atoms): 12 s on one shared H100.", "rev-vdW-DF2 force constants of an adsorbate by finite differences in our DFT code, 2 runs (97 atoms): 291 to 432 s each on 16 vCPUs (AMD EPYC, Intel Xeon)."]}